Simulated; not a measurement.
{"formula": "TiNbMoAl", "space_group": "P4mm", "property": "plasma frequency and Fermi velocity", "method": {"name": "r²SCAN", "program": "The DFT code and BoltzTraP2 26.3.1", "known_error": "In our tests on 28 metals, its plasma frequencies missed the measured ones by 13% in the median and were mostly too high, most of all in the magnets Fe and FeSn, at 1.7 and 2.6 times the measured."}, "notes": ["BoltzTraP2 interpolated the bands from 288 irreducible k-points. The sums over the Fermi surface are at 300 K, without spin–orbit coupling. The plasma frequency is Drude's, unscreened. All electrons are taken to have one mean free path λ, which isn't calculated. Correlations that make electrons heavier are left out."], "values": {"plasma_frequency_eV": 2.86, "rms_fermi_velocity_1e5_m_per_s": 3.75, "resistivity_times_mean_free_path_1e-16_ohm_m2": 24.9, "lowest_plasma_frequency_eV": 2.58, "highest_plasma_frequency_eV": 3.0, "resistivity_times_mean_free_path_along_best_axis_1e-16_ohm_m2": 24.0, "resistivity_times_mean_free_path_along_worst_axis_1e-16_ohm_m2": 26.8}, "structure": {"cell": {"a": 3.269, "c": 6.141}, "sites": [["Ti", "1a", 0, 0, 0], ["Nb", "1a", 0, 0, 0.4758], ["Mo", "1b", 0.5, 0.5, 0.234], ["Al", "1b", 0.5, 0.5, 0.7418]], "relaxed_in": "r²SCAN", "starting_structure": "a calculated one from the Alexandria database"}, "ground_state": {"method": "r²SCAN", "program": "dft", "energy_above_hull_meV_per_atom": 17, "magnetic_order": "none"}, "notes_on_the_results": {"notes": ["The plasma frequency is 3.00 eV in the ab plane and 2.58 along c, with a root mean square of 2.86. On their own k-mesh, these sums have 0.37 states per eV and atom at the Fermi level.", "The resistivity times λ is 24.0 × 10⁻¹⁶ Ω m² in the ab plane and 26.8 along c, with a harmonic mean of 24.9."]}, "run_times": {"this_property": ["r²SCAN single point with band energies, 3 runs (4 atoms, 648 k-points): from 9 s (bands at 126 k-points) to 12 s (bands at 320 k-points) on 4 vCPUs (AMD EPYC), summing to 33 s.", "BoltzTraP2, band interpolation and Boltzmann transport, 2 runs (4 atoms, 5 bands): 4 s (126 irreducible k-points) and 4 s (288 irreducible k-points) on 4 vCPUs (Intel Xeon).", "Together these used 2.7 vCPU-minutes."]}}